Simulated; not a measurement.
{"formula": "Y2Pd3AuAl4", "space_group": "P-4m2", "property": "Bader charges", "method": {"name": "r²SCAN, with Bader's analysis of the density", "program": "our DFT code", "known_error": "In our tests on over 100 crystals, our DFT code's and VASP's mean charges of an element differed by 0.01 e in the median, and by about 0.3 e at most, in perchlorates, where our DFT code's match a calculation with all the electrons."}, "notes": ["Sites are numbered by element in the order of the structure's list, and are given only where an element's atoms differ by 0.05 e or more.", "A Bader charge is not an oxidation state: in a salt it's usually smaller, and in an alloy it also counts how the atoms share the space.", "Our own script averages the atoms' charges, and gives any maximum of the density on a bond between two like atoms of a non-metal or metalloid to those atoms.", "Electrons between the atoms, as in an electride, count as an atom's unless the density has a maximum there.", "The values leave out spin–orbit coupling."], "structure": {"cell": {"a": 4.268, "c": 10.257}, "sites": [["Y", "2g", 0, 0.5, 0.2528], ["Pd", "1a", 0, 0, 0], ["Pd", "2g", 0, 0.5, 0.6304], ["Au", "1b", 0.5, 0.5, 0], ["Al", "1c", 0.5, 0.5, 0.5], ["Al", "1d", 0, 0, 0.5], ["Al", "2g", 0, 0.5, 0.8668]], "relaxed_in": "r²SCAN", "starting_structure": "a calculated one from the Alexandria database"}, "values": {"mean_charges_e": {"Y": 1.77, "Pd": -2.52, "Au": -2.05, "Al": 1.52}, "charges_of_unlike_sites_e": {"Pd1": -1.57, "Pd2": -2.99, "Al1": 1.47, "Al2": 1.47, "Al3": 1.57}, "mean_basin_volumes_Å3": {"Y": 16.3, "Pd": 29.7, "Au": 28.4, "Al": 9.2}}, "ground_state": {"method": "r²SCAN", "program": "our DFT code", "energy_above_hull_meV_per_atom": 61, "magnetic_order": "none"}, "run_times": {"this_property": ["Our DFT code, r²SCAN single point with Bader charges (10 atoms, 486 k-points): 43 s on 4 vCPUs (AMD EPYC)."]}}